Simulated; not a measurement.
{"formula": "LiBaB9O15", "space_group": "R3c", "property": "electric field gradients and quadrupole couplings", "method": {"name": "r²SCAN", "program": "dft", "known_error": "In our tests on 74 crystals, 83 quadrupole couplings of various elements lay typically 10% from the measured ones, and within 25% four times in five, though small ones can be far off."}, "notes": ["The gradients are for atoms at rest. Vzz is the tensor's principal value of largest size. A coupling is the size of eQVzz/h, for the isotope's tabulated quadrupole moment Q (Stone, IAEA, INDC(NDS)-0833, 2021). A site's number counts its element's sites in the structure's order.", "The remaining notes are on the crystal's structure and ground state.", "The gap in r²SCAN is typically 20 to 30% too narrow, by our tests."], "caution": "The crystal's structure or ground state is in some doubt; see the notes after the results.", "values": {"sites": {"Li": {"Vzz_1e21_V_per_m2": 0.29, "asymmetry": 0.0, "isotope": "7Li", "quadrupole_coupling_size_MHz": 0.283, "highest_NQR_line_MHz": 0.142}, "Ba": {"Vzz_1e21_V_per_m2": 9.13, "asymmetry": 0.0, "isotope": "137Ba", "quadrupole_coupling_size_MHz": 52.1, "highest_NQR_line_MHz": 26.0}, "B1": {"Vzz_1e21_V_per_m2": 2.59, "asymmetry": 0.35, "Vzz_axis": "at 87° to its shortest bond (to O)", "isotope": "11B", "quadrupole_coupling_size_MHz": 2.54, "highest_NQR_line_MHz": 1.3}, "B2": {"Vzz_1e21_V_per_m2": 0.154, "asymmetry": 0.62, "Vzz_axis": "at 36° to its shortest bond (to O)", "isotope": "11B", "quadrupole_coupling_size_MHz": 0.151, "highest_NQR_line_MHz": 0.08}, "B3": {"Vzz_1e21_V_per_m2": 2.58, "asymmetry": 0.36, "Vzz_axis": "at 87° to its shortest bond (to O)", "isotope": "11B", "quadrupole_coupling_size_MHz": 2.53, "highest_NQR_line_MHz": 1.29}, "O1": {"Vzz_1e21_V_per_m2": 7.62, "asymmetry": 0.11, "isotope": "17O", "quadrupole_coupling_size_MHz": 4.72, "highest_NQR_line_MHz": 1.41}, "O2": {"Vzz_1e21_V_per_m2": 8.14, "asymmetry": 0.47, "isotope": "17O", "quadrupole_coupling_size_MHz": 5.04, "highest_NQR_line_MHz": 1.45}, "O3": {"Vzz_1e21_V_per_m2": 8.21, "asymmetry": 0.48, "isotope": "17O", "quadrupole_coupling_size_MHz": 5.08, "highest_NQR_line_MHz": 1.46}, "O4": {"Vzz_1e21_V_per_m2": 8.36, "asymmetry": 0.68, "isotope": "17O", "quadrupole_coupling_size_MHz": 5.17, "highest_NQR_line_MHz": 1.44}, "O5": {"Vzz_1e21_V_per_m2": 8.14, "asymmetry": 0.64, "isotope": "17O", "quadrupole_coupling_size_MHz": 5.04, "highest_NQR_line_MHz": 1.41}}}, "structure": {"cell": {"a": 10.996, "c": 17.075}, "sites": [["Li", "6a", 0, 0, -0.0285], ["Ba", "6a", 0, 0, 0.2096], ["B", "18b", 0.065, 0.4639, 0.0593], ["B", "18b", 0.0983, 0.3349, 0.7869], ["B", "18b", 0.1297, 0.3985, 0.1816], ["O", "18b", 0.0023, 0.1731, 0.4544], ["O", "18b", 0.0169, 0.2681, 0.1758], ["O", "18b", 0.0788, 0.3972, 0.3977], ["O", "18b", 0.1048, 0.5535, 0.4971], ["O", "18b", 0.2259, 0.111, 0.5767]], "relaxed_in": "r²SCAN", "starting_structure": "a calculated one from the Materials Project"}, "ground_state": {"method": "r²SCAN", "program": "dft", "energy_above_hull_meV_per_atom": 0, "magnetic_order": "none"}, "notes_on_the_results": {"notes": ["By Löwdin's projections, B1's p orbital along the axis of Vzz holds 0.50 electrons, and the two across it 0.61 each on average; B2's p orbital along the axis of Vzz holds 0.58 electrons, and the two across it 0.57 each on average; B3's p orbital along the axis of Vzz holds 0.50 electrons, and the two across it 0.61 each on average. These counts move charge from anions to cations, so they compare only between sites with like neighbours, and to about 0.03 electron. In our tests an imbalance of under 0.2 electron followed the gradient poorly.", "The remaining notes are on the crystal's structure and ground state.", "The crystal's relaxation moved far from the starting structure."]}, "run_times": {"this_property": ["r²SCAN single point with electric field gradients (52 atoms, 80 k-points): 17 s on 16 vCPUs (AMD EPYC).", "r²SCAN single point (52 atoms, 80 k-points): 29 s on 16 vCPUs (AMD EPYC).", "Together these used 12 vCPU-minutes."]}}